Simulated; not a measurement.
{"formula": "PdCuAu", "space_group": "I4mm", "property": "Mössbauer parameters", "of": {"nucleus": "197Au"}, "method": {"name": "r²SCAN", "program": "dft", "known_error": "Those of linear gold(I) were 11 to 38% too small, and those of square-planar gold(III) up to 1.9 mm/s off, most of all where the measured one is near zero."}, "notes": ["Spin–orbit coupling is left out, which can move the gradients at and beside Au. In our tests it moved some heavy elements' by next to nothing, and Bi's in Bi₂Se₃ by over half."], "values": {"sites": {"Au": {"isomer_shift_mm_per_s": null, "quadrupole_splitting_mm_per_s": -0.07, "Vzz_1e21_V_per_m2": -0.7, "asymmetry": 0, "Vzz_axis": "along c"}}}, "structure": {"cell": {"a": 2.904, "c": 10.394}, "sites": [["Pd", "2a", 0, 0, 0], ["Cu", "2a", 0, 0, 0.3491], ["Au", "2a", 0, 0, 0.688]], "relaxed_in": "r²SCAN", "starting_structure": "a calculated one from the Alexandria database"}, "ground_state": {"method": "r²SCAN", "program": "dft", "energy_above_hull_meV_per_atom": 20, "magnetic_order": "none"}, "notes_on_the_results": {"notes": ["The parameters are for atoms at rest. Velocities are for the γ ray of 77.3 keV. The splitting has the sign of eQVzz, for the ground level's tabulated quadrupole moment Q of +547 mb (Stone, IAEA, INDC(NDS)-0833, 2021).", "At Au the isomer shift comes out as +0.87 mm/s.", "At Au, a coarser mesh of k-points changes the quadrupole splitting by 0.01 mm/s.", "By Löwdin's projections in the DFT code, Au's d orbitals hold 9.75 electrons, and dxy + dx²−y² − (dxz + dyz)/2 − dz² is 0.00, with z along the axis of Vzz. These counts move charge from anions to cations, so they compare only between sites with like neighbours, and to about 0.03 electron. A positive imbalance makes Vzz more positive, but uneven p orbitals, which aren't counted, often outweigh it.", "The isomer shift is against a source in Pt, from the density at the nucleus by a straight line that is fitted to the measured shifts of 12 sites. It misses those by nearly a fifth of their range, so the shift isn't given as a value."]}, "run_times": {"this_property": ["r²SCAN single point with electric field gradients (3 atoms, 24,696 k-points): 85 s on 4 vCPUs (Intel Xeon).", "r²SCAN single point with electric field gradients on a coarser k-mesh as a check (3 atoms, 9,000 k-points): 58 s on 4 vCPUs (Intel Xeon).", "r²SCAN single point (3 atoms, 6,561 k-points): 31 s on 4 vCPUs (AMD EPYC).", "Together these used 12 vCPU-minutes."]}}